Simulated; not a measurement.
{"formula": "La6YRh4", "space_group": "P1", "property": "Bader charges", "method": {"name": "r²SCAN, with Bader's analysis of the density", "program": "our DFT code", "known_error": "In our tests on over 100 crystals, our DFT code's and VASP's mean charges of an element differed by 0.01 e in the median, and by about 0.3 e at most, in perchlorates, where our DFT code's match a calculation with all the electrons."}, "notes": ["Sites are numbered by element in the order of the structure's list, and are given only where an element's atoms differ by 0.05 e or more.", "A Bader charge is not an oxidation state: in a salt it's usually smaller, and in an alloy it also counts how the atoms share the space.", "Our own script averages the atoms' charges, and gives any maximum of the density on a bond between two like atoms of a non-metal or metalloid to those atoms.", "Electrons between the atoms, as in an electride, count as an atom's unless the density has a maximum there."], "values": {"mean_charges_e": {"La": 1.03, "Y": 1.23, "Rh": -1.85}, "charges_of_unlike_sites_e": {"La1": 1.11, "La2": 1.04, "La3": 0.87, "La4": 1.03, "La5": 1.01, "La6": 1.11, "Rh1": -1.94, "Rh2": -1.69, "Rh3": -1.94, "Rh4": -1.81}, "mean_basin_volumes_Å3": {"La": 26.6, "Y": 19.7, "Rh": 31.3}}, "structure": {"cell": {"a": 6.402, "b": 6.773, "c": 8.025, "alpha": 106.2, "beta": 101.63, "gamma": 106.58}, "sites": [["La", "1a", 0, 0, 0], ["La", "1a", -0.02, 0.8093, 0.382], ["La", "1a", 0.0275, 0.4449, 0.7412], ["La", "1a", 0.3407, 0.5982, 0.191], ["La", "1a", 0.4688, 0.1499, 0.7767], ["La", "1a", 0.6371, 0.1884, 0.2744], ["Y", "1a", 0.5315, 0.6149, 0.6397], ["Rh", "1a", 0.19, 0.2534, 0.3556], ["Rh", "1a", 0.4455, 0.8319, 0.9648], ["Rh", "1a", 0.7046, 0.9767, 0.553], ["Rh", "1a", 0.7312, 0.562, -0.0026]], "relaxed_in": "r²SCAN", "starting_structure": "a calculated one from the Alexandria database"}, "ground_state": {"method": "r²SCAN", "program": "our DFT code", "energy_above_hull_meV_per_atom": 92, "magnetic_order": "none"}, "run_times": {"this_property": ["Our DFT code, r²SCAN single point with Bader charges (11 atoms, 336 k-points): 2.4 min on 16 vCPUs (Intel Xeon)."]}}